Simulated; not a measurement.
{"formula": "BaAg2ZnF8", "space_group": "P-1", "property": "magnetic ordering temperature, exchange couplings and magnons", "method": {"name": "r²SCAN fit to collinear orders' energies, with a classical Monte Carlo", "program": "The DFT code and UppASD 6.0.2", "known_error": "Our tests had too few crystals with such spins to give its error."}, "notes": ["These values belong to the calculated collinear order, which may well not be the real one, and another order would have others.", "The couplings are from the energies of collinear orders, with the relaxed crystal held. 22 runs were made, in cells of up to 24 atoms. The k-meshes have 30 to 60 points.", "The Curie–Weiss temperature is much rougher than an ordering temperature, and can have the wrong sign where couplings compete.", "A coupling's neighbours are the number of such pairs that an atom of its first site has, on average.", "With the same couplings, quantum spins S would have mean-field and Curie–Weiss temperatures (S + 1)/S times as large as these classical ones.", "The remaining notes are on the crystal's structure and ground state.", "r²SCAN can choose the wrong magnetic order, or give one to a crystal that really has none."], "caution": "Some of these results are doubtful; see the notes after them.", "values": {"neel_temperature_K": 13, "mean_field_temperature_K": 42, "curie_weiss_temperature_K": -44, "model_keeps_the_order": null, "magnon_bandwidth_meV": null, "mean_spins_with_what_they_induce_μB": {"Ag": 1.0}, "chief_couplings": [{"pair": "Ag–Ag", "distance_Å": 3.35, "neighbours": 1, "spins": "opposed", "J_meV": -0.08}, {"pair": "Ag–Ag", "distance_Å": 4.39, "neighbours": 1, "spins": "parallel", "J_meV": 0.83}, {"pair": "Ag–Ag", "distance_Å": 4.57, "neighbours": 2, "spins": "parallel", "J_meV": 0.2}, {"pair": "Ag–Ag", "distance_Å": 5.21, "neighbours": 2, "spins": "opposed", "J_meV": -0.08}, {"pair": "Ag–Ag", "distance_Å": 5.51, "neighbours": 1, "spins": "opposed", "J_meV": -7.15}, {"pair": "Ag–Ag", "distance_Å": 5.79, "neighbours": 1, "spins": "parallel", "J_meV": -0.95}, {"pair": "Ag–Ag", "distance_Å": 6.58, "neighbours": 1, "spins": "opposed", "J_meV": -0.17}, {"pair": "Ag–Ag", "distance_Å": 6.76, "neighbours": 2, "spins": "opposed", "J_meV": -1.72}, {"pair": "Ag–Ag", "distance_Å": 7.34, "neighbours": 1, "spins": "parallel", "J_meV": -0.6}]}, "structure": {"cell": {"a": 4.574, "b": 5.212, "c": 7.721, "alpha": 84.26, "beta": 91.31, "gamma": 87.13}, "sites": [["Ag", "2i", 0.4709, 0.4885, 0.2841], ["Ba", "1a", 0, 0, 0], ["Zn", "1b", 0, 0, 0.5], ["F", "2i", 0.1296, 0.7657, 0.3152], ["F", "2i", 0.1587, 0.7692, 0.7221], ["F", "2i", 0.3369, 0.2309, 0.4859], ["F", "2i", 0.4532, 0.2685, 0.9402]], "relaxed_in": "r²SCAN", "starting_structure": "a calculated one from the Alexandria database"}, "ground_state": {"method": "r²SCAN", "program": "dft", "energy_above_hull_meV_per_atom": 62, "magnetic_order": "antiferromagnetic"}, "notes_on_the_results": {"notes": ["They are fitted to E = −Σ J e·e over pairs of unit vectors, so a positive J favours parallel spins. There are 10 couplings, out to 7.3 Å, which take in those of longer bonds. Of the couplings, 1 is too small to tell from none, and taken as none. The fit has no separate term for 5 bonds within that reach, the shortest at 5.83 Å, so their couplings are either missing or taken in by others. The fit misses the energies by 0.03 meV per spin, where those energies span 11 meV per spin. Divalent silver is like divalent copper, for which KCuF₃ came out over four times too warm, and it has hardly been tested here.", "All of one atom's couplings add up to: Ag +10.7 meV. In such a sum each counts as positive where it favours this order. In the model, parallel spins lie 11 meV per spin above this order, with the structure held.", "Cooled in UppASD, the model ends in a spiral or canted state, 0.04 meV per spin below this order. That gain is 0.8% of the cooled state's energy. In that state the Ag–Ag pairs at 4.57 Å that are parallel in this order have a mean cosine of +0.50, and the Ag–Ag pairs at 7.34 Å that are parallel in this order have a mean cosine of +0.07. The gain is under twice what the fit misses its own energies by, so it doesn't show which state is really lower.", "In a classical Monte Carlo (UppASD) the cooled state orders at 13 K, against 42 K in mean field. That state isn't the collinear order that was calculated, but is nearly level with it and has no net moment either, so its temperatures are taken for the crystal's.", "The remaining notes are on the crystal's structure and ground state.", "Without a U, the gap in r²SCAN of a compound with moments on an open d shell can be several times too narrow."]}, "run_times": {"this_property": ["r²SCAN single point, 20 runs (24 atoms, spin-polarised): from 8 s (32 k-points) to 15 s (36 k-points) on 16 vCPUs (AMD EPYC), summing to 3.9 min.", "r²SCAN single point, 2 runs (12 atoms, 60 k-points, spin-polarised): 16 to 26 s each on 4 vCPUs (AMD EPYC).", "UppASD, classical Heisenberg Monte Carlo temperature scan with the model's ground state (4 spins and 24 couplings per cell, supercells of some thousands of spins): 20 s on 16 vCPUs (AMD EPYC).", "Together these used 71 vCPU-minutes."]}}